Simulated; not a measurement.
{"formula": "ZnMnScS4", "space_group": "Imma", "property": "band gap", "method": {"name": "HSE06, without phonons or spin–orbit coupling", "program": "dft", "known_error": "In our tests HSE06 and r²SCAN disagreed on which magnets are half-metals, as on Co₂MnSi and Co₂FeSi, and we have no test of one spin's gap against measurement."}, "notes": ["HSE06 exaggerates a metal's splitting of the spins, and can make a half-metal of one that really has no such gap, or no moments.", "The calculation keeps the crystal's symmetry, so it could miss a gap that needs orbitals or charges to order, or atoms to pair.", "The remaining notes are on the crystal's structure and ground state.", "Without a U, r²SCAN can turn an insulating sulfide or selenide with moments into a metal, as r²SCAN did GaV₄S₈ in our tests, though most such metals had no gap in HSE06 either.", "r²SCAN can give a metal moments that are too large, or that the real one lacks, and can choose the wrong order."], "structure": {"cell": {"a": 7.368, "b": 7.365, "c": 10.079}, "sites": [["Zn", "4e", 0, 0.25, 0.6268], ["Mn", "4a", 0, 0, 0], ["Sc", "4c", 0.25, 0.25, 0.25], ["S", "8h", 0, 0.0089, 0.239], ["S", "8i", 0.2316, 0.25, 0.9976]], "relaxed_in": "r²SCAN", "starting_structure": "a calculated one from the Alexandria database"}, "values": {"band_gap_eV": 0.0, "gap_of_one_spin_eV": 1.74}, "ground_state": {"method": "r²SCAN", "program": "dft", "energy_above_hull_meV_per_atom": 50, "band_gap_eV": 0.0, "magnetic_order": "ferromagnetic"}, "notes_on_the_results": {"notes": ["The valence and conduction bands overlap, by at least 0.50 eV.", "It is a half-metal in HSE06: the minority spin has a gap of 1.74 eV, with the Fermi level about 0.8 eV above the gap's lower edge.", "In r²SCAN it is a half-metal too."]}, "run_times": {"this_property": ["HSE06 single point with band energies (14 atoms, 4×4×4 k-mesh, bands at 8 k-points, spin-polarised): 6.4 min on 16 vCPUs (AMD EPYC).", "HSE06 single point with band energies (14 atoms, 4×4×4 k-mesh, bands at 8 k-points, spin-polarised): 4.7 min on 32 vCPUs (AMD EPYC).", "PBEsol+U single point, 2 runs (14 atoms, 2×2×2 k-mesh, spin-polarised): 8 to 11 s each on 4 vCPUs (AMD EPYC).", "PBEsol+U search for the lowest filling of the orbitals (14 atoms, 2×2×2 k-mesh, spin-polarised, light settings): 7 s on 4 vCPUs (AMD EPYC).", "Together these used 4.2 vCPU-hours."]}}